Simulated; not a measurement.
{"formula": "Cu4SnP10", "space_group": "R3m", "property": "refractive index and optical absorption", "method": {"name": "r²SCAN by independent particles, moved to HSE06's gap, without excitons, local fields, phonons or spin–orbit coupling", "program": "dft", "known_error": "In our tests on 54 crystals with direct gaps over 1.2 eV, it missed the refractive index measured below the gap by 3% on average, while Abbe numbers were about a quarter too high, and absorption near the edge was often only half the measured."}, "notes": ["Local fields, which are strong in a molecule or a molecular ion, would lower the index most along its bonds, and can halve the birefringence.", "The onsets share the error of HSE06's gap. In our tests on 80 compounds of Cu or Ag, HSE06 missed the measured gap by 0.35 eV on average, and was usually too narrow.", "Coordinates of k are in the reciprocal axes of the conventional cell."], "values": {"refractive_index_at_long_wavelengths": 3.59, "electronic_permittivity": 12.9, "refractive_index_at_589_nm": 4.46, "refractive_index_at_589_nm_by_polarisation": {"across c": 4.55, "along c": 4.3}, "birefringence_at_long_wavelengths": 0.055, "birefringence_at_589_nm": 0.246, "abbe_number": null, "onset_of_direct_absorption_at_1_per_μm_eV": 1.69, "onset_above_band_gap_eV": 0.65, "onset_of_direct_absorption_at_10_per_μm_eV": 1.91, "direct_absorption_at_589_nm_per_μm": 19, "efficiency_of_an_ideal_solar_cell_0.5_μm_thick_by_direct_absorption_percent": 15.9}, "structure": {"cell": {"a": 7.276, "c": 17.762}, "sites": [["Cu", "3a", 0, 0, 0], ["Cu", "9b", 0.1632, 0.8368, 0.2067], ["Sn", "3a", 0, 0, 0.4279], ["P", "3a", 0, 0, 0.873], ["P", "9b", 0.1631, 0.8369, 0.832], ["P", "9b", 0.1647, 0.8353, 0.7092], ["P", "9b", 0.1713, 0.8287, 0.3326]], "relaxed_in": "r²SCAN", "starting_structure": "a calculated one from the Materials Project"}, "ground_state": {"method": "r²SCAN", "program": "dft", "energy_above_hull_meV_per_atom": 0, "magnetic_order": "none"}, "notes_on_the_results": {"notes": ["Every transition is moved up by 0.50 eV, which makes the least direct gap 1.50 eV, as in HSE06. The band gap in HSE06 is 1.04 eV, and without phonons nothing is absorbed between the two.", "The transition across r²SCAN's least direct gap, at the zone-boundary point k = (0.5, 0, 0.5), is weak: its Kane energy 2|p|²/m is 0.03 eV, as a mean over polarisations (0.05 across c and 0.00 along c). The first transition at that point whose mean Kane energy is 1 eV or more lies 0.73 eV higher.", "The polarisations' onsets lie close together: their spread, from where one reaches 1 per μm to where all do, is 0.02 eV.", "Up to 8 eV, the mean ε₂, smoothed, has a peak of 19 at 4.5 eV.", "Light of 589 nm lies above the direct gap, so the index there is the real part of a complex one, which we haven't tested and which can change fast with the wavelength. The mean index doesn't rise from 656 nm to 486, where it is 4.50 and 4.03, so it has no Abbe number.", "Sunlight (AM1.5G) offers 46.0 mA/cm² above the band gap of 1.04 eV, of which a film 500 nm thick on a mirror, with no reflection at its front, absorbs 23.5 by direct transitions. With only the radiative loss of a perfect absorber with that gap, a film's efficiency would be 15.9%. With so indirect a gap a real film also absorbs with a phonon's help, as silicon does, and could be far more efficient.", "The remaining notes are on the crystal's structure and ground state.", "At its size, the gap in r²SCAN is typically 20 to 40% too narrow, by our tests, and can be under half the real one."]}, "run_times": {"this_property": ["HSE06 single point with band energies (15 atoms, 4×4×4 k-mesh, bands at 2 k-points): 54 s on 16 vCPUs (AMD EPYC).", "r²SCAN single point with independent-particle optics, 2 runs (15 atoms, 5×5×5 k-mesh): 31 s (1 k-point for the optics, 21 empty bands) and 8.4 min (54 empty bands) on 4 vCPUs (AMD EPYC).", "Together these used 50 vCPU-minutes."]}}